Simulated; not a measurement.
{"formula": "MnVTe4", "space_group": "P2/m", "property": "band gap", "method": {"name": "HSE06, without phonons or spin–orbit coupling", "program": "dft", "known_error": "In our tests HSE06 left no gap in two magnets that are measured to have one of about 1 eV or more."}, "notes": ["The calculation keeps the crystal's symmetry, so it could miss a gap that needs orbitals or charges to order, or atoms to pair.", "The remaining notes are on the crystal's structure and ground state.", "r²SCAN+rVV10 can give a metal moments that are too large, or that the real one lacks, and can choose the wrong order."], "structure": {"cell": {"a": 6.236, "b": 3.75, "c": 6.739, "beta": 91.16}, "sites": [["Mn", "1a", 0, 0, 0], ["V", "1f", 0, 0.5, 0.5], ["Te", "2m", 0.2564, 0, 0.3348], ["Te", "2n", 0.2478, 0.5, 0.8369]], "relaxed_in": "r²SCAN+rVV10", "starting_structure": "a calculated one from the Alexandria database"}, "values": {"band_gap_eV": 0.0}, "ground_state": {"method": "r²SCAN+rVV10", "program": "dft", "energy_above_hull_meV_per_atom": 40, "band_gap_eV": 0.0, "band_gap_with_spin_orbit_eV": 0.0, "magnetic_order": "ferromagnetic"}, "notes_on_the_results": {"notes": ["Neither spin has a gap at the Fermi level in HSE06."]}, "run_times": {"this_property": ["HSE06 single point with band energies, 2 runs (6 atoms, 96 k-points, bands at 7 k-points, spin-polarised): 42 to 53 s each on 16 vCPUs (AMD EPYC).", "PBEsol+U single point, 4 runs (6 atoms, 18 k-points, spin-polarised): 7 to 8 s each on 4 vCPUs (AMD EPYC), summing to 30 s.", "PBEsol+U search for the lowest filling of the orbitals (6 atoms, 18 k-points, spin-polarised, light settings): 1.9 min on 4 vCPUs (AMD EPYC).", "Together these used 35 vCPU-minutes."]}}